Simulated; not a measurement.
{"formula": "CeVO4", "space_group": "I4_1/amd", "property": "the thermal expansion, the Grüneisen parameter, and the volume and bulk modulus when warm", "method": {"name": "quasi-harmonic phonons, starting from the crystal as relaxed in r²SCAN+U (U = 1 eV on Ce and 1 eV on V)", "program": "The DFT code; the learned potential PET-OMat", "settings": {"functional": "r2SCAN+U", "axes": false}, "run_in": "r²SCAN+U", "in_general": "Phonons at a few wavevectors are calculated with the crystal pulled and pushed, after relaxing it in the chosen functional. Grüneisen's relation gives the expansion, at the volume of 0 K. Further anharmonicity and magnetic disorder are left out. For 50 simple crystals at 300 K, PBEsol and r²SCAN were typically 5–10% off measurement, and one time in ten a quarter off (Adachi, 2009; Corruccini and Gniewek, 1961; others). The DFT code gives the forces and stresses. Our own scripts take the compliance and the phonons by finite differences, and sum over the modes. Learned potentials, on structures that they relaxed, usually guide the choice of wavevectors and swelling."}, "caution": "Some of these results are doubtful; see the notes after them.", "values": {"mean_linear_thermal_expansion_at_300_K_by_r²SCAN+U_in_10⁻⁶/K": null, "mean_linear_thermal_expansion_from_300_to_1000_K_by_r²SCAN+U_in_10⁻⁶/K": null, "mean_Grüneisen_parameter_at_300_K_by_r²SCAN+U": null, "thermal_pressure_coefficient_at_300_K_by_r²SCAN+U_in_MPa/K": null, "Reuss_bulk_modulus_at_300_K_by_r²SCAN+U_in_GPa": null, "heat_capacity_at_constant_pressure_at_300_K_by_r²SCAN+U_in_J/(K·mol_of_atoms)": null, "volume_at_300_K_with_vibrations_by_r²SCAN+U_in_Å³_per_atom": null, "mean_linear_thermal_expansion_at_300_K_in_the_full_quasi-harmonic_approximation_by_r²SCAN+U_in_10⁻⁶/K": null, "share_of_the_positive_part_of_the_expansion_at_300_K_that_modes_with_a_negative_Grüneisen_parameter_cancel_by_r²SCAN+U_in_%": null}, "structure": {"origin_choice": 2, "cell": {"a": 7.409, "c": 6.483}, "sites": [["Ce", "4a", 0, 0.75, 0.125], ["V", "4b", 0, 0.25, 0.375], ["O", "16h", 0, 0.0718, 0.2065]], "relaxed_in": "r²SCAN+U (U = 1 eV on Ce and 1 eV on V)", "starting_structure": "a measured one from the Crystallography Open Database"}, "notes_on_the_results": {"notes": ["Thermal expansion, quasi-harmonic to first order, in the DFT code with r²SCAN+U. The expansion isn't settled, since its modes vary too much over the zone: a set of wavevectors and a finer one give mean linear coefficients of 3.1 and 2.5 × 10⁻⁶/K. The numbers that follow may be far off, and aren't counted as results. The phonons are frozen waves at 3 special wavevectors, in supercells of up to 48 atoms, with the crystal pulled and pushed by up to 0.8%. As a check, a set that samples the zone more coarsely (one special wavevector, in a supercell of 24 atoms) gives a mean coefficient of 3.1 × 10⁻⁶/K and a mean Grüneisen parameter of 0.47. Both sets were chosen by the learned potential PET-OMat, which gives −10.9 × 10⁻⁶/K for the mean coefficient, on a structure that the potential relaxed and DFT didn't.", "At 300 K the mean linear coefficient is 2.5 × 10⁻⁶/K. The mean coefficient is 1.9 at 200 K, 2.8 at 400 K, 3.1 at 500 K, 3.3 at 700 K, 3.4 at 1000 K and 3.5 at 1300 K, and averages 3.2 from 300 to 1000 K. The modes and the stiffness are kept as at 0 K, so a real crystal's coefficient usually rises further when hot. At 100 K these wavevectors give 0.7, which may be far off, since they stand poorly for the lowest modes.", "At 300 K the coefficient is the mean Grüneisen parameter, 0.38, times the heat capacity, 2.11 J/(K cm³), over three times the bulk modulus, 108.2 GPa by Reuss's bound, all at the volume that zero-point motion gives at 0 K. The first two multiply to the thermal pressure coefficient, by which the pressure rises at fixed volume: 0.81 MPa/K. The full quasi-harmonic approximation, which lets the crystal soften as it swells and here, as a simplification, takes each frequency as a straight line in the strain, gives 2.6 × 10⁻⁶/K, and in insulators tends to overshoot.", "The lowest third of the modes, at 128 cm⁻¹ on average and with 44% of their kinetic energy on Ce, have a Grüneisen parameter of 0.03, and add 0.1 × 10⁻⁶/K to the mean coefficient. For the middle third (279 cm⁻¹, 81% on O) those are 0.73 and 1.8, and for the highest (691 cm⁻¹, 79% on O) 0.47 and 0.6. In the coarser set of wavevectors the parameters differ from these by up to 0.29, and the frequencies by up to 4%.", "Modes with a negative Grüneisen parameter, which stiffen as the crystal swells, take 2.2 × 10⁻⁶/K from the mean coefficient, which is 47% of what the rest adds. In the coarser set that share is 40%. They lie at 108 cm⁻¹ on average, with 63% of their kinetic energy on O.", "Zero-point motion changes the static crystal's volume by +0.36%, and warming to 300 K by a further +0.10%, which makes 14.90 Å³ per atom. That takes the bulk modulus from the static crystal's 110.2 GPa to 107.6. The heat capacity at 300 K is 18.9 J/(K·mol of atoms) at constant volume, and 18.9 at constant pressure.", "The calculated modes' frequencies follow, in cm⁻¹ at the volume of 0 K, with each one's Grüneisen parameter under an even pressure in brackets. At q = (0, 0, 1/2), which stands for 25.0% of the zone: 2 × 62 (−0.29), 2 × 93 (0.00), 106 (−6.12), 2 × 135 (−0.33), 156 (1.07), 2 × 168 (3.25), 173 (0.79), 176 (−1.43), 215 (0.77), 2 × 224 (2.96), 247 (0.19), 2 × 270 (1.27), 272 (−0.66), 309 (−0.27), 2 × 317 (−0.32), 2 × 341 (−0.04), 377 (0.09), 395 (0.48), 439 (0.46), 502 (0.33), 774 (0.79), 2 × 774 (0.67), 2 × 797 (0.63), 856 (0.31), 862 (0.45), 926 (0.41). At q = (1/2, 0, 0), which stands for 50.0% of the zone: 28 (−6.77), 61 (0.05), 107 (0.58), 120 (−3.19), 121 (−0.37), 122 (3.07), 122 (2.58), 145 (0.29), 149 (−0.38), 158 (0.68), 161 (0.66), 184 (0.05), 222 (1.46), 228 (2.46), 229 (1.39), 237 (1.85), 246 (1.66), 252 (1.65), 274 (−0.47), 304 (−0.43), 310 (−0.23), 328 (0.01), 333 (−0.02), 365 (0.10), 391 (0.14), 419 (0.06), 449 (0.54), 468 (0.54), 762 (0.70), 782 (0.69), 798 (0.68), 809 (0.62), 828 (0.55), 860 (0.43), 868 (0.67), 890 (0.68). At q = (1/2, 1/2, 1/2), which stands for 25.0% of the zone: 2 × 111 (0.59), 2 × 113 (2.60), 2 × 126 (−1.27), 2 × 130 (0.91), 2 × 164 (0.65), 2 × 185 (0.64), 2 × 226 (0.72), 2 × 238 (1.71), 2 × 249 (1.48), 2 × 291 (−0.34), 2 × 330 (−0.25), 2 × 351 (−0.05), 2 × 388 (0.37), 2 × 455 (0.51), 2 × 767 (0.74), 2 × 782 (0.69), 2 × 856 (0.38), 2 × 881 (0.52). Here q is in the reciprocal axes of the conventional cell.", "In DFT the crystal is stable at the wavevectors that were calculated, near the volume that zero-point motion gives it, and hasn't been tested elsewhere. It is stable throughout the zone in the learned potential PET-OMat, on a structure that the potential relaxed and DFT didn't. Left out are defects, melting and other changes of phase, and any anharmonicity beyond the modes' shift with strain. The spins keep their order at 0 K, so what its loss does to the volume, which makes Invar and other magnets shrink, is left out too."]}, "run_times": {"this_calculation": ["The learned potential PET-OMat, relaxation, and quasi-harmonic phonons in supercells (12-atom unit cell): 89 s on 4 vCPUs (AMD EPYC).", "r²SCAN+U single point, 12 runs (12 atoms, 7×7×7 k-mesh, spin-polarised): 63 to 85 s each on 4 vCPUs (AMD EPYC), summing to 14 min.", "r²SCAN+U single point, 46 runs (spin-polarised): from 15 min (24 atoms, 168 k-points) to 89 min (48 atoms, 72 k-points) on 32 vCPUs, summing to 31 h.", "r²SCAN+U single point, with its SCF unconverged, 92 runs (spin-polarised): from 12 min (24 atoms, 168 k-points) to 3.8 h (48 atoms, 96 k-points) on 16 vCPUs, summing to 101 h.", "Together these used 2627 vCPU-hours."]}}